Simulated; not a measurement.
{"formula": "Y5Ru2Sb", "space_group": "I4/mcm", "property": "Bader charges", "method": {"name": "r²SCAN, with Bader's analysis of the density", "program": "our DFT code", "known_error": "In our tests on over 100 crystals, our DFT code's and VASP's mean charges of an element differed by 0.01 e in the median, and by about 0.3 e at most, in perchlorates, where our DFT code's match a calculation with all the electrons."}, "notes": ["Sites are numbered by element in the order of the structure's list, and are given only where an element's atoms differ by 0.05 e or more.", "A Bader charge is not an oxidation state: in a salt it's usually smaller, and in an alloy it also counts how the atoms share the space.", "Our own script averages the atoms' charges, and gives any maximum of the density on a bond between two like atoms of a non-metal or metalloid to those atoms.", "Electrons between the atoms, as in an electride, count as an atom's unless the density has a maximum there.", "The values leave out spin–orbit coupling."], "structure": {"cell": {"a": 7.713, "c": 13.535}, "sites": [["Y", "4c", 0, 0, 0], ["Y", "16l", 0.1576, 0.6576, 0.1348], ["Ru", "8h", 0.3614, 0.8614, 0], ["Sb", "4a", 0, 0, 0.25]], "relaxed_in": "r²SCAN", "starting_structure": "a calculated one from the Alexandria database"}, "values": {"mean_charges_e": {"Y": 1.37, "Ru": -2.38, "Sb": -2.09}, "charges_of_unlike_sites_e": {"Y1": 1.44, "Y2": 1.35}, "mean_basin_volumes_Å3": {"Y": 18.7, "Ru": 32.4, "Sb": 42.9}}, "ground_state": {"method": "r²SCAN", "program": "our DFT code", "energy_above_hull_meV_per_atom": 31, "magnetic_order": "none"}, "run_times": {"this_property": ["Our DFT code, r²SCAN single point with Bader charges (16 atoms, 245 k-points): 41 s on 4 vCPUs (AMD EPYC)."]}}